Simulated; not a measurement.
{"film": "Rh", "face": "Rh(111)", "precursor": "Rh(hfac)(CO)2", "co_reactants": ["O2", "H2"], "abbreviations": {"Hhfac": "hexafluoroacetylacetone (enol), C5H2O2F6", "hfac": "hexafluoroacetylacetonate, C5HO2F6"}, "about": "A calculated cycle of thermal atomic layer deposition (ALD), in growth on one face of the film itself, so it says nothing of nucleation on another material. Its values are calculated, and use a measurement only where they say so. The precursor and the process may never have been tried, and volatility wasn't calculated. * marks an adsorbed species, (g) a gas and (s) a solid. Formulas show which atoms are joined, and no multiple bonds.", "caveat": "In rev-vdW-DF2's tests of this slab with Cl, CO and an adatom, a finer k-mesh than the energies' moved an energy of adsorption by up to 0.01 eV (0.6%), a wider cell (where the site was the same) by 0.04 eV (2.1%), and more held layers by 0.06 eV (3.0%), where the percentages are of those energies' mean size. The clean slab has no moment in rev-vdW-DF2, but r²SCAN+rVV10 has a magnetic state that is 3 meV an atom lower, which isn't used.", "series": ["Thermal ALD on Rh(111) with O2 and then H2, in which the metal's precursor changes", "Thermal ALD on Rh(111) from Rh(hfac)(CO)2, in which the co-reactant changes", "Thermal ALD from Rh(hfac)(CO)2 and O2 and then H2, in which the film or its face changes"], "conditions": "Rh(hfac)(CO)2 at 10 Pa for 2 s, then O2 at 100 Pa for 10 s, then H2 at 100 Pa for 10 s, each followed by 5 s in vacuum.", "method": {"slab": "The slab was cut from the crystal at rev-vdW-DF2's lattice (a = 3.811 Å), and is 6.6 Å thick, with its lowest 50% of atoms held.", "dft": "Plane-wave PAW DFT in our DFT code. Each adsorbed fragment and each step was calculated alone on a slab about 11 to 14 Å wide. Learned potentials proposed poses and paths, and rev-vdW-DF2 gave the structures and the adsorbates' harmonic vibrations. r²SCAN+rVV10, optB88-vdW and RPBE are single points on those. optB88-vdW is close kin to rev-vdW-DF2, so their agreement shows little. RPBE has no dispersion, and can leave a molecule unbound on those structures, which acts as a false barrier to its landing, so its kinetics means little for bulky precursors. r²SCAN+rVV10 would make this slab a magnet, so for states with a moment it ran without spin, and rev-vdW-DF2's change with spin was added. ", "network": "The steps were listed by rule: the loss of each ligand, the scissions of small fragments, chosen transfers of H and of ligands, and the ways to volatile products. A step outside that list may be faster. A metal complex or silane that any of our cycles doses is taken only in the pose in which it lands, even where a step makes it on the face. Some have a form that is lower by 0.2 to about 2 eV, so such a step can be far too slow. A larger ligand breaks down only by the one or two routes that a rough search with the learned potential PET-MAD found easiest, and takes H in one order. That choice matters: for one Ru precursor, adding other cycles' carbon fragments cut the growth 7 to 600 times, and the precursor's own deposition thousands of times.", "rates": "Harmonic transition-state theory, on the adsorbates' own modes less a saddle's lowest, with those under 50 cm⁻¹ raised to that, and ideal gases with their full entropy. There's no tunnelling, and equivalent paths count once. Diffusion and a molecule's landing in its adsorbed state are assumed to have no barrier. An atom joins or leaves a solid, with no barrier, as a bare adatom. On a flat face a lone one usually lies well above the solid, so the last ligand may leave more easily at a real step or island. A metal atom can also do so with one of the face's O, as at a kink, and in a further run with one halogen. Either can give etching, which may or may not be real. Where DFT's layers of a compound film's own elements, or of Al or Zn, gather into islands, atoms also pass straight between those and the solids, which can speed etching as well as growth, though a step's values are a lone adatom's. Other atoms first have to leave theirs.", "simulation": "Our own mean-field rate equations, with 15 sites a nm² and nothing fitted to measurements, ran from the clean face for up to 100 cycles. Residues can go on building up for thousands, so even a growth that isn't marked as still changing may later fall, or stop. By-products never return, one with a metal, Si or B but no C or H leaves no faster than its vapour pressure in that functional allows (where it isn't also a reactant, and the calculated solids and 100 Pa of O2 can make it up; RPBE's is often many powers of ten above the others', and can give false etching), and the face keeps its structure. In a cycle, residues stay on top and block the face, and a solid that their chemical potentials favour is only noted. The precursor was also run by itself, on the steps that all its cycles on this face share, and once more with its metal's carbides, nitrides, oxides and phosphides free to grow and one atomic layer of the film within reach. Any carbon of its own can also become graphite, with no barrier, in a third such run, and in no other. In those three its own O, and its N except on a nitride, are crowded as its other fragments are. No other solid has a surface of its own, so the model can miss the growth of an oxide that ends a real window. The cycles ended sooner only where they repeated exactly, or were very slow to integrate. Any others are marked as still changing if their deposit varied by over 5% plus 0.005 atoms a nm² in the last 30, unless they swing. A swing's mean can depend on the time steps. Bare foreign adatoms that are under 1e-20 a site name no solid, unless the face also holds islands of them, or bare carbon chains.", "crowding": "A fragment's binding weakens as in DFT's layers of it, or of one with the same two or more atoms other than H, and steeply beyond the densest, which a small cell can make too sharp for a large ligand. Any other, and NH3, is raised by the layer's spreading pressure times its van der Waals footprint, and if it's volatile by at most its binding. Any attraction in DFT's layers is left out, unless single atoms gather into islands. A gas with a calculated vapour pressure counts as volatile above 1e-4 Pa, a sharp switch that can itself start or stop the growth. Only this cycle's own layers lend their curves, so another cycle on this face may crowd the same fragment differently. A molecule that may lie on top of the layer takes almost no room, so one that evaporates slowly can pile up past a layer. A metal complex's saddle is raised as its reactants are, and any other by the mean of its two sides. There are no hydrogen bonds between unlike species, so NH3 and H2O are hindered too much. In 5678 of our rev-vdW-DF2 calculations of a fragment or a saddle in a layer of another, made after this rule was chosen, the mean rise was 0.52 eV, and 0.80 eV by this rule, whose mean error was 0.50 eV (77% of the rises' mean size). 40% of those layers were of O, CO, Cl or F, and 75% on pure metals. A full layer can jam, since a step's products need their whole size in it, which can give a false lack of growth. Growth can be very sensitive to those sizes: making one residue 7% smaller cut one cycle's a hundredfold, and giving fragments that differ only in H their own sizes, in place of one, moved some onsets by over 200 K, in several functionals alike. The model also assumes that H crowds only H, that bare metal atoms crowd only each other, that a co-reactant's own O, N, halogen, Si, B, Al or Zn species crowd only each other (but for O beside a halide or oxide precursor), and that all the rest crowd each other. In DFT's layers those groups do crowd each other. The assumption stands in for a real layer's defects and for reactions on top of it, so the groups' amounts can add up to more than a real face holds. One further run has a single group. Where a layer was calculated in two cells, and its lone fragment binds more strongly in the wider one than in the narrower, that gain is left out, as is any smaller repulsion."}, "checks_against_measurements": ["This model missed our pass mark against published processes (70% of each outcome right, and temperatures within 50 K, better than guessing their median and 75% in order). So did an earlier version, whose cases guided its changes. It ran at its own doses, on flat faces, and is fitted to no case, but wasn't built blind to any. Growth counted, self-limited or not, at any temperature that the paper tried, unless one foreign solid stayed favoured. The figures are rev-vdW-DF2's. Its new cases are too few for a pass. Of 6 processes that grew the metal, it grew it in 3, but all of those are just old cases with one more dose. In 6 that grew an oxide or a nitride, it grew no metal, but nothing else either. For 7 precursors, its temperatures of decomposition were a mean 219 K from the published ones (42% of the absolute temperature; +162 K with its sign), or 120 K (23%; +40 K) if their carbon can become graphite, against 85 K for guessing their median. Many of the published ones are only upper bounds, and one is disputed. On the old cases, which are no test of the changes, it grew the metal in 19 of the 24 that did (RPBE in 4, and rev-vdW-DF2 in 2 if every adsorbate crowds every other), and wrongly in 3 of the 11 that didn't. It was off by 78 K (16%; +58 K) in 18 lowest reported temperatures of growth, against 47 K for guessing, and by 267 K (50%; +255 K) in 8 of decomposition, or 126 K (24%; +37 K) with graphite, against 86 K. Temperatures outside 50 to 650 °C count as those ends, and without graphite 9 of the 15 precursors didn't decompose below 650 °C. Most of the processes that grew the metal burn the ligands of Ru, Rh or Ir, and none confirms the model's growth from a chloride, or of a silicide or an aluminide.", "Against the tabulated enthalpies of 26 whole reactions of 12 precursors (halides, carbonyls and RuO₄), for each molecule of precursor, the mean absolute error was 1.57 eV (47% of the mean size) in rev-vdW-DF2, 1.59 (47%) in r²SCAN+rVV10, 1.94 (57%) in optB88-vdW and 1.76 (52%) in RPBE. Every one was too far uphill in every method, so the methods' spread doesn't show this error. VASP repeated three of them in all but RPBE, and was a further 0.05 to 0.36 eV uphill (2% to 13% of the error). In rev-vdW-DF2, 93 differences between them of over 0.3 eV (5.1 on average) were 15% off, and 95% had the right sign. So rev-vdW-DF2 missed our pass mark (0.5 eV and 15%). For 3 that burn two precursors' ligands, the mean absolute error was 5.53 eV (8.9% of the mean size) in rev-vdW-DF2, 4.46 (7.1%) in r²SCAN+rVV10, 5.67 (9.1%) in optB88-vdW and 4.88 (7.8%) in RPBE. So rev-vdW-DF2 missed our pass mark (the same).", "Against 15 barriers of small molecules on Ru, Rh, Ir and NiAl, derived from measurements (three are those of functionals that match molecular beams, one of them RPBE), the mean absolute error was 0.41 eV (46% of the mean size) in rev-vdW-DF2, 0.50 (55%) in r²SCAN+rVV10, 0.35 (39%) in optB88-vdW and 0.16 (18%) in RPBE. On average rev-vdW-DF2 put the 7 from the gas 0.56 eV (77%) too low, the 5 splittings on the surface 0.29 eV (31%) too low and the 3 recombinations 0.28 eV (22%) too high. In rev-vdW-DF2, 29 differences between them of over 0.2 eV (0.87 on average) were 58% off, and 86% had the right sign. So rev-vdW-DF2 missed our pass mark (0.2 eV and 25%, with differences under 50% off and 85% right in sign). RPBE met it. Trends between faces are barely tested. No measured case had a halogen, a precursor or a large ligand, or was on Mo or a silicide.", "Against 9 binding energies of H, O and small molecules on Ru, Rh and Ir, derived from measurements, the mean absolute error was 0.33 eV (29% of the mean size) in rev-vdW-DF2, 0.49 (43%) in r²SCAN+rVV10, 0.33 (29%) in optB88-vdW and 0.29 (25%) in RPBE. In rev-vdW-DF2, all of them were too strong. RPBE's error is mostly that of NH₃ and two alkanes, which it binds too weakly or not at all. In rev-vdW-DF2, 7 differences between them of over 0.2 eV (0.61 on average) were 25% off, and 100% had the right sign. So rev-vdW-DF2 missed our pass mark (0.2 eV and 25%, with differences under 50% off and 85% right in sign). Trends between faces are barely tested. No measured case had a halogen, a precursor or a large ligand, or was on Mo or a compound."], "this_network": {"fragments": 69, "steps": {"with a saddle": 122, "with no saddle on their lowest proposed path": 1, "with an estimated top": 2, "dropped, since a fragment of theirs falls apart by itself": 1, "left out for want of a value": 1}, "layers": 12, "left_out": ["CH2* + O* → CH* + OH*"]}, "how_steps_are_given": "Each functional's list is the reaction energy and the barrier (electronic, in eV), and log10 of the rate constant per second at 200, 300 and 400 °C. All are for the bare face, and count from reactants that lie apart, so crowding changes them. A rate is the constant times each reactant's coverage, and a landing's is for one site at its dose's pressure. The bonds and the prefactor are rev-vdW-DF2's, and the prefactor goes with the electronic barrier at 300 °C. The lists of fastest steps rank only scissions, chosen transfers and desorption, and not additions or most other reverse steps, which may be faster.", "cycle": {"simulation": "rev-vdW-DF2's at 250 °C", "outcome": "self-limited growth", "its last cycle's balance for each Rh atom, to two figures, without traces but with side reactions, which an endless supply of gas can make huge": "Rh(hfac)(CO)2(g) + 3.9 H2(g) + 3.8 O2(g) → Rh(s) + 0.94 CF3CHO(g) + 0.8 CF2O(g) + 2.3 CO2(g) + 2 CO(g) + 3.1 H2O(g) + 1.6 HF(g)", "route": "One closed route along that cycle's net flows, for one unit of Rh. Others run beside it, so its net reaction needn't be the balance.", "net": {"reaction": "Rh(hfac)(CO)2(g) + 1/2 H2(g) + 2 O2(g) → Rh(s) + CF3CHO(g) + CF2O(g) + 2 CO2(g) + 2 CO(g) + HF(g)", "electronic energy, and free energy at 200, 300 and 400 °C with each gas at 1 bar, in eV": {"rev-vdW-DF2": [-6.76, -9.53, -10.08, -10.63], "r²SCAN+rVV10": [-6.39, -9.15, -9.71, -10.25], "optB88-vdW": [-6.75, -9.52, -10.07, -10.62], "RPBE": [-7.19, -9.96, -10.51, -11.06]}, "agreement": "The functionals agree on the sign at 300 °C, where they differ by up to 0.80 eV, or 8% of its mean size.", "by_other_methods": {"about": "Enthalpy at 298 K, partly from measurement. The gases and the solid's free atoms are in each method, in Gaussians, with rev-vdW-DF2's vibrations. The atoms condense by their elements' measured enthalpies of sublimation (CRC Handbook, 2000), and a compound forms from its elements in rev-vdW-DF2. It has no spin–orbit coupling, whose lowering of a heavy atom would put deposition further downhill. No rate or simulation uses it. Against the tabulated enthalpies of 12 reductions of gaseous halides and oxides by H₂, the mean absolute error was 0.46 eV (20% of the mean size) in ωB97M-V, 0.55 (23%) in ωB97M(2) and 0.35 (15%) in CCSD(T). So ωB97M-V missed our pass mark (0.5 eV and 15%). On the 26 reactions by which the slabs' methods were checked, the mean absolute error was 0.72 eV (21% of the mean size) in ωB97M-V, 0.85 (25%) in ωB97M(2) and 0.32 (9.4%) in CCSD(T). On the 3 that burn ligands, the mean absolute error was 1.68 eV (2.7% of the mean size) in ωB97M-V, 1.68 (2.7%) in ωB97M(2) and 0.32 (2.1%) in CCSD(T) (on the 1 that gave a value). No scored case had Rh or Ir.", "enthalpy_at_25_°C_eV": {"CCSD(T)": -8.17, "ωB97M-V": -8.31, "ωB97M(2)": -7.86}}}, "doses": [{"dose": "Rh(hfac)(CO)2", "sum": "Rh(hfac)(CO)2(g) → Rh(s) + CC(CF3)O* + CF3CHO(g) + 2 CO(g)", "steps": [{"step": "Rh(hfac)(CO)2(g) → Rh(hfac)(CO)2*", "rev-vdW-DF2": [-3.38, 0.0, 3.6, 3.6, 3.5], "r²SCAN+rVV10": [-4.25, 0.0, 3.6, 3.6, 3.5], "optB88-vdW": [-3.41, 0.0, 3.6, 3.6, 3.5], "RPBE": [-0.41, 0.0, 1.5, 0.8, 0.3]}, {"step": "Rh(hfac)(CO)2* → Rh(CO)2* + hfac*", "rev-vdW-DF2": [0.13, 0.87, 3.9, 5.5, 6.6], "r²SCAN+rVV10": [0.09, 0.89, 3.7, 5.3, 6.4], "optB88-vdW": [0.23, 0.9, 3.6, 5.2, 6.4], "RPBE": [0.11, 0.88, 3.8, 5.4, 6.5], "bonds_at_the_saddle": "Rh–O 2.37 Å", "log10_prefactor": 13.1}, {"step": "hfac* → CHC(CF3)O* + CF3CO*", "rev-vdW-DF2": [-0.02, 0.72, 6.4, 7.7, 8.6], "r²SCAN+rVV10": [-0.02, 0.78, 5.7, 7.1, 8.1], "optB88-vdW": [0.06, 0.77, 5.8, 7.2, 8.2], "RPBE": [-0.26, 0.6, 7.7, 8.8, 9.5], "bonds_at_the_saddle": "C–C 1.93 Å", "log10_prefactor": 14.0}, {"step": "CHC(CF3)O* → CC(CF3)O* + H*", "rev-vdW-DF2": [-0.05, 0.52, 8.6, 9.4, 10.0], "r²SCAN+rVV10": [-0.11, 0.52, 8.7, 9.5, 10.0], "optB88-vdW": [0.02, 0.59, 7.9, 8.8, 9.5], "RPBE": [-0.01, 0.57, 8.1, 9.0, 9.6], "bonds_at_the_saddle": "C–H 1.61 Å", "log10_prefactor": 14.0}, {"step": "CF3CO* + H* → CF3CHO*", "rev-vdW-DF2": [0.45, 0.7, 4.9, 6.3, 7.2], "r²SCAN+rVV10": [0.49, 0.74, 4.5, 5.9, 6.9], "optB88-vdW": [0.36, 0.69, 5.0, 6.3, 7.3], "RPBE": [0.43, 0.67, 5.2, 6.5, 7.4], "bonds_at_the_saddle": "C–H 1.38 Å", "log10_prefactor": 12.4}, {"step": "CF3CHO* → CF3CHO(g)", "rev-vdW-DF2": [1.24, 1.24, 5.6, 7.7, 9.2], "r²SCAN+rVV10": [1.63, 1.63, 1.5, 4.4, 6.4], "optB88-vdW": [1.29, 1.29, 5.1, 7.4, 8.9], "RPBE": [0.15, 0.15, 13.0, 13.1, 13.1], "log10_prefactor": 18.7}, {"step": "Rh(CO)2* → Rh(CO)* + CO*", "rev-vdW-DF2": [0.16, 0.29, 10.0, 10.6, 11.0], "r²SCAN+rVV10": [0.25, 0.35, 9.4, 10.1, 10.5], "optB88-vdW": [0.13, 0.24, 10.6, 11.0, 11.4], "RPBE": [0.0, 0.12, 11.8, 12.0, 12.2], "bonds_at_the_saddle": "Rh–O 3.14 Å", "log10_prefactor": 13.1}, {"step": "Rh(CO)* → Rh* + CO*", "rev-vdW-DF2": [0.14, 0.35, 9.2, 9.9, 10.3], "r²SCAN+rVV10": [0.17, 0.31, 9.6, 10.2, 10.6], "optB88-vdW": [0.18, 0.34, 9.3, 9.9, 10.4], "RPBE": [0.25, 0.42, 8.5, 9.3, 9.8], "bonds_at_the_saddle": "Rh–C 2.54 Å", "log10_prefactor": 12.9}, {"step": "CO* → CO(g)", "times": "2", "rev-vdW-DF2": [2.1, 2.1, -5.7, -1.9, 0.7], "r²SCAN+rVV10": [2.3, 2.3, -7.8, -3.7, -0.8], "optB88-vdW": [2.0, 2.0, -4.6, -1.0, 1.5], "RPBE": [1.58, 1.58, -0.2, 2.7, 4.6], "log10_prefactor": 16.6}, {"step": "Rh* → Rh(s)", "reaction_energy_eV": {"rev-vdW-DF2": -1.55, "r²SCAN+rVV10": -1.62, "optB88-vdW": -1.47, "RPBE": -1.36}}]}, {"dose": "O2", "sum": "CC(CF3)O* + 2 O2(g) → CF2O(g) + 2 CO2(g) + F*", "steps": [{"step": "CC(CF3)O* → CF3CO* + C*", "rev-vdW-DF2": [-0.1, 0.69, 6.0, 7.2, 8.1], "r²SCAN+rVV10": [-0.23, 0.67, 6.2, 7.4, 8.2], "optB88-vdW": [-0.08, 0.71, 5.8, 7.0, 7.9], "RPBE": [0.02, 0.7, 5.9, 7.1, 8.0], "bonds_at_the_saddle": "C–C 2.03 Å", "log10_prefactor": 13.3}, {"step": "CF3CO* → CF3* + CO*", "rev-vdW-DF2": [-0.88, 1.38, -0.8, 1.7, 3.5], "r²SCAN+rVV10": [-0.92, 1.41, -1.0, 1.5, 3.3], "optB88-vdW": [-0.89, 1.4, -0.9, 1.6, 3.4], "RPBE": [-0.99, 1.37, -0.7, 1.8, 3.6], "bonds_at_the_saddle": "C–C 2.02 Å", "log10_prefactor": 13.9}, {"step": "CF3* → CF2* + F*", "rev-vdW-DF2": [-0.09, 0.35, 9.2, 9.8, 10.3], "r²SCAN+rVV10": [-0.21, 0.34, 9.3, 9.9, 10.3], "optB88-vdW": [-0.09, 0.34, 9.3, 9.9, 10.4], "RPBE": [0.11, 0.45, 8.1, 8.9, 9.5], "bonds_at_the_saddle": "C–F 1.94 Å", "log10_prefactor": 12.9}, {"step": "O2(g) → O2*", "times": "2", "rev-vdW-DF2": [-1.7, 0.0, 5.2, 5.1, 5.1], "r²SCAN+rVV10": [-1.71, 0.0, 5.2, 5.1, 5.1], "optB88-vdW": [-1.73, 0.0, 5.2, 5.1, 5.1], "RPBE": [-0.92, 0.0, 5.2, 5.1, 5.1]}, {"step": "O2* → 2 O*", "times": "2", "rev-vdW-DF2": [-2.72, 0.09, 12.3, 12.4, 12.5], "r²SCAN+rVV10": [-2.93, 0.15, 11.6, 11.9, 12.0], "optB88-vdW": [-2.72, 0.08, 12.4, 12.5, 12.6], "RPBE": [-2.58, 0.11, 12.0, 12.2, 12.3], "bonds_at_the_saddle": "O–O 1.65 Å", "log10_prefactor": 13.2}, {"step": "CF2* + O* → CF2O*", "rev-vdW-DF2": [0.09, 1.05, 1.8, 3.7, 5.1], "r²SCAN+rVV10": [0.09, 1.13, 0.9, 3.0, 4.5], "optB88-vdW": [0.08, 1.03, 1.9, 3.9, 5.2], "RPBE": [0.06, 1.01, 2.1, 4.0, 5.4], "bonds_at_the_saddle": "O–C 2.05 Å", "log10_prefactor": 13.0}, {"step": "CF2O* → CF2O(g)", "rev-vdW-DF2": [0.57, 0.57, 11.4, 12.4, 13.0], "r²SCAN+rVV10": [0.88, 0.88, 8.2, 9.7, 10.7], "optB88-vdW": [0.61, 0.61, 11.0, 12.1, 12.8], "RPBE": [-0.31, 0.0, 13.0, 13.1, 13.1], "log10_prefactor": 17.4}, {"step": "C* + O* → CO*", "rev-vdW-DF2": [-0.96, 1.84, -6.1, -2.7, -0.3], "r²SCAN+rVV10": [-0.79, 2.03, -8.2, -4.4, -1.8], "optB88-vdW": [-1.0, 1.84, -6.1, -2.7, -0.3], "RPBE": [-1.24, 1.8, -5.7, -2.4, 0.0], "bonds_at_the_saddle": "C–O 1.86 Å", "log10_prefactor": 13.5}, {"step": "CO* + O* → CO2*", "times": "2", "rev-vdW-DF2": [0.95, 1.43, -2.1, 0.6, 2.5], "r²SCAN+rVV10": [1.12, 1.54, -3.2, -0.3, 1.7], "optB88-vdW": [0.86, 1.39, -1.6, 1.0, 2.9], "RPBE": [0.38, 1.36, -1.2, 1.3, 3.1], "bonds_at_the_saddle": "O–C 1.78 Å", "log10_prefactor": 13.2}, {"step": "CO2* → CO2(g)", "times": "2", "rev-vdW-DF2": [0.17, 0.17, 12.3, 12.4, 12.5], "r²SCAN+rVV10": [0.27, 0.27, 11.3, 11.6, 11.8], "optB88-vdW": [0.23, 0.23, 11.7, 11.9, 12.1], "RPBE": [-0.11, 0.0, 13.0, 13.1, 13.1], "log10_prefactor": 14.0}]}, {"dose": "H2", "sum": "1/2 H2(g) + F* → HF(g)", "steps": [{"step": "H2(g) → H2*", "times": "1/2", "rev-vdW-DF2": [-0.47, 0.0, 5.8, 5.7, 5.7], "r²SCAN+rVV10": [-0.65, 0.0, 5.8, 5.7, 5.7], "optB88-vdW": [-0.39, 0.0, 5.8, 5.7, 5.7], "RPBE": [-0.22, 0.0, 5.8, 5.7, 5.7]}, {"step": "H2* → 2 H*", "times": "1/2", "rev-vdW-DF2": [-0.57, 0.02, 13.0, 13.1, 13.1], "r²SCAN+rVV10": [-0.62, 0.01, 13.0, 13.1, 13.1], "optB88-vdW": [-0.53, 0.04, 13.0, 13.1, 13.1], "RPBE": [-0.53, 0.03, 13.0, 13.1, 13.1], "bonds_at_the_saddle": "H–H 1.17 Å", "log10_prefactor": 13.3}, {"step": "F* + H* → HF*", "rev-vdW-DF2": [0.21, 0.78, 6.0, 7.4, 8.3], "r²SCAN+rVV10": [0.47, 0.97, 3.9, 5.6, 6.9], "optB88-vdW": [0.2, 0.79, 5.9, 7.3, 8.3], "RPBE": [-0.13, 0.68, 7.0, 8.2, 9.0], "bonds_at_the_saddle": "F–H 1.39 Å", "log10_prefactor": 14.2}, {"step": "HF* → HF(g)", "rev-vdW-DF2": [0.19, 0.19, 11.6, 11.8, 12.0], "r²SCAN+rVV10": [0.25, 0.25, 11.0, 11.3, 11.5], "optB88-vdW": [0.21, 0.21, 11.4, 11.6, 11.8], "RPBE": [0.05, 0.05, 13.0, 13.0, 13.0], "log10_prefactor": 13.5}]}]}, "competing_reactions": {"fastest_steps_of_each_reactant_and_ligand": {"Rh(hfac)(CO)2*": [{"step": "Rh(hfac)(CO)2* → Rh(hfac)(CO)* + CO*", "rev-vdW-DF2": [0.09, 0.4, 9.3, 10.0, 10.6], "r²SCAN+rVV10": [0.2, 0.44, 8.9, 9.7, 10.3], "optB88-vdW": [0.09, 0.38, 9.5, 10.2, 10.7], "RPBE": [-0.15, 0.27, 10.7, 11.2, 11.6], "bonds_at_the_saddle": "Rh–C 2.93 Å", "log10_prefactor": 13.5}, {"step": "Rh(hfac)(CO)2* → Rh(CO)2* + hfac*", "values": "as above"}, {"step": "Rh(hfac)(CO)2* → Rh(CF3C(O)CC(CF3)O)(CO)2* + H*", "rev-vdW-DF2": [0.29, 1.36, 0.4, 2.7, 4.3], "r²SCAN+rVV10": [0.29, 1.48, -0.8, 1.7, 3.5], "optB88-vdW": [0.41, 1.49, -0.9, 1.6, 3.4], "RPBE": [0.26, 1.28, 1.3, 3.4, 5.0], "bonds_at_the_saddle": "C–H 1.58 Å", "log10_prefactor": 14.7}, {"step": "Rh(hfac)(CO)2* → Rh(hfac)(CO)2(g)", "rev-vdW-DF2": [3.38, 3.38, -16.6, -10.3, -5.9], "r²SCAN+rVV10": [4.25, 4.25, -25.9, -17.9, -12.4], "optB88-vdW": [3.41, 3.41, -16.9, -10.5, -6.1], "RPBE": [0.41, 0.41, 13.0, 13.1, 13.1], "log10_prefactor": 19.5}], "O2*": [{"step": "O2* → 2 O*", "values": "as above"}, {"step": "O2* → O2(g)", "rev-vdW-DF2": [1.7, 1.7, -1.0, 2.1, 4.2], "r²SCAN+rVV10": [1.71, 1.71, -1.1, 2.0, 4.1], "optB88-vdW": [1.73, 1.73, -1.3, 1.8, 3.9], "RPBE": [0.92, 0.92, 7.3, 8.9, 10.0], "log10_prefactor": 17.0}], "H2*": [{"step": "H2* → 2 H*", "values": "as above"}, {"step": "H2* → H2(g)", "rev-vdW-DF2": [0.47, 0.47, 9.4, 10.2, 10.7], "r²SCAN+rVV10": [0.65, 0.65, 7.4, 8.6, 9.3], "optB88-vdW": [0.39, 0.39, 10.3, 10.9, 11.3], "RPBE": [0.22, 0.22, 12.0, 12.3, 12.6], "log10_prefactor": 14.3}], "CO*": [{"step": "CO* → CO(g)", "values": "as above"}, {"step": "CO* → C* + O*", "rev-vdW-DF2": [0.96, 2.8, -16.9, -11.8, -8.2], "r²SCAN+rVV10": [0.79, 2.83, -17.2, -12.1, -8.4], "optB88-vdW": [1.0, 2.84, -17.4, -12.2, -8.5], "RPBE": [1.24, 3.04, -19.5, -13.9, -10.0], "bonds_at_the_saddle": "C–O 1.86 Å", "log10_prefactor": 12.8}], "hfac*": [{"step": "hfac* → CHC(CF3)O* + CF3CO*", "values": "as above"}, {"step": "hfac* → CF3C(O)CC(CF3)O* + H*", "rev-vdW-DF2": [0.19, 0.84, 6.0, 7.4, 8.3], "r²SCAN+rVV10": [0.27, 0.91, 5.3, 6.8, 7.8], "optB88-vdW": [0.23, 0.94, 5.0, 6.5, 7.6], "RPBE": [-0.14, 0.83, 6.2, 7.5, 8.4], "bonds_at_the_saddle": "C–H 1.66 Å", "log10_prefactor": 14.8}, {"step": "hfac* + O* → CF3C(O)CC(CF3)O* + OH*", "rev-vdW-DF2": [0.48, 1.44, -0.4, 2.1, 3.8], "r²SCAN+rVV10": [0.55, 1.65, -2.6, 0.3, 2.3], "optB88-vdW": [0.48, 1.42, -0.2, 2.2, 4.0], "RPBE": [0.15, 1.03, 3.9, 5.7, 6.9], "bonds_at_the_saddle": "C–H 1.38 Å, H–O 1.26 Å", "log10_prefactor": 14.7}]}, "the_precursor_alone": {"about": "One dose and purge of the precursor on the clean face at 400 °C, in rev-vdW-DF2's simulation.", "gases_given_off_less_taken_up_per_nm2": {"CO(g)": 10, "Rh(hfac)(CO)2(g)": -3.1, "CF3CHO(g)": 2.0, "HF(g)": 0.38, "H2(g)": 0.37}, "left_on_each_nm2": {"CF*": 5.8, "F*": 2.0, "CF3*": 1.5}, "one_of_its_routes": "Rh(hfac)(CO)2(g) → Rh(s) + CF3CHO(g) + 1/2 CF3* + 3 CO(g) + 3/2 CF*", "steps": [{"step": "Rh(hfac)(CO)2(g) → Rh(hfac)(CO)2*", "values": "as above"}, {"step": "Rh(hfac)(CO)2* → Rh(hfac)(CO)* + CO*", "values": "as above"}, {"step": "Rh(hfac)(CO)* → Rh(CO)* + hfac*", "rev-vdW-DF2": [0.21, 5.8, 7.0, 7.9], "r²SCAN+rVV10": [0.14, 0.6, 6.5, 7.6, 8.3], "optB88-vdW": [0.28, 0.72, 5.1, 6.4, 7.4], "RPBE": [0.25, 0.81, 4.2, 5.7, 6.7], "bonds_at_the_saddle": "Rh–O 2.77 Å", "log10_prefactor": 12.8}, {"step": "hfac* → CF3C(O)CC(CF3)O* + H*", "values": "as above"}, {"step": "CF3C(O)CC(CF3)O* → CC(CF3)O* + CF3CO*", "rev-vdW-DF2": [-0.26, 0.64, 6.4, 7.5, 8.3], "r²SCAN+rVV10": [-0.39, 0.61, 6.8, 7.8, 8.5], "optB88-vdW": [-0.15, 0.74, 5.4, 6.7, 7.6], "RPBE": [-0.13, 0.85, 4.2, 5.6, 6.7], "bonds_at_the_saddle": "C–C 1.95 Å", "log10_prefactor": 13.1}, {"step": "CC(CF3)O* → CF3CO* + C*", "values": "as above"}, {"step": "CF3CO* + H* → CF3CHO*", "values": "as above"}, {"step": "CF3CHO* → CF3CHO(g)", "values": "as above"}, {"step": "CF3CO* → CF3* + CO*", "values": "as above"}, {"step": "CF3* → CF2* + F*", "times": "1/2", "values": "as above"}, {"step": "Rh(CO)* → Rh* + CO*", "values": "as above"}, {"step": "CF2* → CF* + F*", "times": "1/2", "rev-vdW-DF2": [-0.68, 0.38, 9.0, 9.7, 10.2], "r²SCAN+rVV10": [-0.83, 0.38, 9.0, 9.7, 10.2], "optB88-vdW": [-0.67, 0.36, 9.2, 9.8, 10.3], "RPBE": [-0.57, 0.43, 8.5, 9.2, 9.8], "bonds_at_the_saddle": "F–C 1.85 Å", "log10_prefactor": 13.0}, {"step": "CO* → CO(g)", "times": "3", "values": "as above"}, {"step": "C* + F* → CF*", "rev-vdW-DF2": [-0.44, 1.05, 1.6, 3.5, 4.9], "r²SCAN+rVV10": [-0.21, 1.28, -0.8, 1.5, 3.2], "optB88-vdW": [-0.41, 1.06, 1.5, 3.4, 4.8], "RPBE": [-0.61, 0.95, 2.6, 4.4, 5.6], "bonds_at_the_saddle": "C–F 1.92 Å", "log10_prefactor": 12.8}, {"step": "Rh* → Rh(s)", "values": "as above"}]}, "by_thermodynamics": {"about": "Each reactant's most favourable overall reaction by itself or with the film, whatever its rate, among the calculated solids and this network's gases, by rev-vdW-DF2's free energy at 300 °C.", "Rh(hfac)(CO)2": {"reaction": "Rh(hfac)(CO)2(g) → Rh(s) + 15/4 C(s) + 5/4 CF4(g) + 2 CO2(g) + HF(g)", "electronic energy, and free energy at 200, 300 and 400 °C with each gas at 1 bar, in eV": {"rev-vdW-DF2": [-3.29, -5.35, -5.74, -6.13], "r²SCAN+rVV10": [-3.26, -5.31, -5.71, -6.1], "optB88-vdW": [-3.15, -5.2, -5.6, -5.99], "RPBE": [-2.98, -5.03, -5.43, -5.82]}, "agreement": "The functionals agree on the sign at 300 °C, where they differ by up to 0.31 eV, or 6% of its mean size."}, "O2": {"reaction": "Rh(s) + O2(g) → RhO2(s)", "electronic energy, and free energy at 200, 300 and 400 °C with each gas at 1 bar, in eV": {"rev-vdW-DF2": [-2.83, -1.84, -1.65, -1.45], "r²SCAN+rVV10": [-3.03, -2.04, -1.85, -1.66], "optB88-vdW": [-3.05, -2.07, -1.87, -1.68], "RPBE": [-1.83, -0.85, -0.65, -0.46]}, "agreement": "The functionals agree on the sign at 300 °C, where they differ by up to 1.22 eV, or 81% of its mean size."}, "H2": "none"}, "decomposition_in_the_gas": {"method": "Single points in Gaussian bases in our DFT code, on PBE0-D3(BJ) structures, for the single steps that a search with the learned potential OrbMol-v2 found likeliest. Saddles have transition-state theory's rates, and bonds that break without one a ceiling, from rejoining at every collision. The rates are for 10 Pa of the vapour in 100 Pa of N2, and are forward ones alone, so less is lost where the products rejoin. Surfaces, chains and routes of several steps aren't counted, and can be far faster. Against 5 measured rates of silanes' and aluminium alkyls' eliminations at high pressure, the rates were off by a mean factor of 18.1 in ωB97M-V, 19.8 in PBE0-D3(BJ) and 86.0 in r²SCAN-D4. As free-energy barriers, in ωB97M-V, 8 differences between them of over 0.2 eV (0.68 on average) were 29% off, and 100% had the right sign. So ωB97M-V missed our pass mark (tenfold, with differences under 50% off and 85% right in sign). No transition metal's rate was checked, nor the slowing at low pressure. These rates aren't in the simulation.", "Rh(hfac)(CO)2": {"fastest_at_400_°C": "Rh(hfac)(CO)2 → Rh(hfac)(CO) + CO", "log10 of a ceiling on the calculated channels' forward rate per second at 200, 300 and 400 °C": {"ωB97M-V": [-3.6, 0.2, 2.9], "PBE0-D3(BJ)": [-6.6, -2.2, 0.8], "r²SCAN-D4": [-8.3, -3.6, -0.4], "ωB97M(2)": [-6.4, -2.1, 1.0], "CCSD(T)": [-5.9, -1.6, 1.3]}}, "O2": {"fastest_at_400_°C": "O2 → 2 O", "log10 of a ceiling on the calculated channels' forward rate per second at 200, 300 and 400 °C": {"ωB97M-V": [-48.3, -38.7, -32.0], "PBE0-D3(BJ)": [-49.1, -39.4, -32.5], "r²SCAN-D4": [-51.4, -41.2, -34.1], "ωB97M(2)": [-47.9, -38.4, -31.7], "CCSD(T)": [-45.8, -36.6, -30.2]}}, "H2": {"fastest_at_400_°C": "H2 → 2 H", "log10 of a ceiling on the calculated channels' forward rate per second at 200, 300 and 400 °C": {"ωB97M-V": [-39.8, -31.6, -25.8], "PBE0-D3(BJ)": [-38.0, -30.1, -24.5], "r²SCAN-D4": [-39.4, -31.3, -25.6], "ωB97M(2)": [-39.8, -31.6, -25.8], "CCSD(T)": [-40.2, -31.9, -26.1]}}}}, "simulated_growth": {"about": "Simulated every 25 °C. Growth is the metal's atoms a nm² in the last cycle, and counts from 0.15. It's unlimited, as in chemical vapour deposition, if it's over 30 or if a dose of the precursor by itself still deposits over a quarter as much after 200 to 1,900 s of it, on the shared steps, which lack any traps or routes that this cycle's add. That deposit may then still be changing, by tenfold or more. What one reactant deposits otherwise is named at about that share, and etching is a net loss of the metal. Such rates assume an endless supply of gas. Self-limited growth needn't be saturated, since the cycle may clear the residues that stop a reactant by itself. A window is where growth is self-limited, the metal's share of the deposit is within 9 at.% of the film's, the precursor doesn't go on depositing with its residues, and no foreign solid is named. One is named only if it's favoured at the end of every dose (in unlimited growth, of the precursor's), among the elements and the incomplete set of compounds, nearly all binary, that were calculated. The face also has to hold over one atom a nm² of each of its foreign elements, even if only in whole ligands, so a solid may be favoured within a window too. Of several, the one that gains most for each of its atoms is named, though another may be more stable. All four functionals put every checked deposition from a halide, a carbonyl or RuO4 too far uphill, by about half of its enthalpy's mean size, so a lack of growth, or etching, may be false even where they agree.", "doubt": "Its outcome depends on steps whose tops weren't found. The precursor's carbon has no sink in the model's main runs, so any that stays shuts the face, and limits the growth by assumption. A lack of deposition by the precursor alone, or a window's upper end, is therefore no sign that it's stable. In the other limit, if its carbon can also become graphite with no barrier, which may be too easy, the precursor alone still stops up to 650 °C in rev-vdW-DF2. Other residues, or fragments that don't reach bare C, can still shut the face, so that is no sign of stability either. RhO2 leaves as fast as its vapour pressure in the model allows at 350 to 400 °C in RPBE. That rate is an upper bound, and the pressure can be several powers of ten off, so any etching, onset or end of growth there is unsure. Up to 400 °C the film is etched as RhO2 in only some functionals (400 °C in RPBE), so that may be their error. At 400 °C that gas's vapour pressure is about 1e-16 Pa in rev-vdW-DF2, 1e-21 Pa in r²SCAN+rVV10, 1e-17 Pa in optB88-vdW and 1e-4 Pa in RPBE.", "rev-vdW-DF2": {"outcomes": {"50 °C": "self-limited growth, with solid C favoured", "75 to 650 °C": "self-limited growth"}, "°C": [100, 150, 200, 250, 300, 350, 400], "Rh in a cycle": [0.44, 1.9, 3.2, 3.8, 3.6, 4.1, 4.0], "Rh from the precursor alone, with no sink for its carbon": [0, 0, 0, 0, 0, 0, 0], "Rh from the precursor alone, if its residues can form solids, and its carbon graphite, with no barrier": [0, 0, 0, 0, 0, 0, 0], "still_changing_in_the_last_cycle": "50 to 75 °C", "C left in broken ligands by its first dose": [6.3, 7.3, 10, 12, 7.9, 7.4, 7.3]}, "r²SCAN+rVV10": {"outcomes": {"50 °C": "no growth of Rh, with solid C favoured", "75 °C": "no growth of Rh", "100 to 650 °C": "self-limited growth"}, "°C": [100, 150, 200, 250, 300, 350, 400], "Rh in a cycle": [1.5, 1.2, 1.4, 3.9, 4.0, 4.5, 4.2], "Rh from the precursor alone, with no sink for its carbon": [0.015, 0.0063, 0, 0, 0, 0, 0], "Rh from the precursor alone, if its residues can form solids, and its carbon graphite, with no barrier": [0.026, 0.0074, 0, 0, 0, 0, 0], "still_changing_in_the_last_cycle": "75 °C", "earlier_cycles_that_did_grow_where_the_last_doesn't,_if_ten_or_more": {"75 °C": 30}, "C left in broken ligands by its first dose": [6.9, 7.1, 8.1, 12, 12, 7.8, 7.6], "at_75_°C_where_the_cycles_give_no_growth": {"left_on_each_nm2": {"H*": 13, "O*": 7.7, "CF3C(O)O*": 5.1, "CF3CO*": 0.12}}}, "optB88-vdW": {"outcomes": {"50 to 100 °C": "no growth of Rh", "125 to 650 °C": "self-limited growth"}, "°C": [100, 150, 200, 250, 300, 350, 400], "Rh in a cycle": [0.14, 1.8, 3.2, 3.3, 3.3, 3.8, 4.0], "Rh from the precursor alone, with no sink for its carbon": [0, 0, 0, 0, 0, 0, 0], "Rh from the precursor alone, if its residues can form solids, and its carbon graphite, with no barrier": [0.0059, 0, 0, 0, 0, 0, 0], "still_changing_in_the_last_cycle": "50 and 100 °C", "earlier_cycles_that_did_grow_where_the_last_doesn't,_if_ten_or_more": {"50 °C": 14, "100 °C": 76}, "C left in broken ligands by its first dose": [6.5, 8.0, 11, 11, 7.4, 7.2, 7.1], "at_100_°C_where_the_cycles_give_no_growth": {"left_on_each_nm2": {"O*": 4.0, "CF3CO*": 2.4, "CF3C(O)O*": 2.3}, "most_limiting_step": "CF3CHO* → CF3CHO(g), in the dose and purge of Rh(hfac)(CO)2. Its barrier on the bare face is 1.29 eV. Made ten times faster both ways, it raises the growth a few cycles later from 0.14 to 0.56, the most of 24 tried that pile up no residue. Over the last 20 of 200 more cycles the mean growth is 0.36 with that haste, and 0.088 without."}}, "RPBE": {"outcomes": {"50 °C": "no growth of Rh", "75 to 125 °C": "no growth of Rh, with solid C favoured", "150 to 175 °C": "no growth of Rh", "200 to 350 °C": "self-limited growth", "375 °C": "no growth of Rh", "400 to 650 °C": "etching"}, "°C": [100, 150, 200, 250, 300, 350, 400], "Rh in a cycle": [0.026, 0.063, 0.2, 0.56, 0.55, 0.43, -1.0], "Rh from the precursor alone, with no sink for its carbon": [0, 0, 0, 0, 0, 0, 0], "Rh from the precursor alone, if its residues can form solids, and its carbon graphite, with no barrier": [0, 0, 0, 0, 0, 0, 0], "C left in broken ligands by its first dose": [0.51, 0.56, 0.65, 1.6, 1.7, 1.5, 1.4], "at_175_°C_where_the_cycles_give_no_growth": {"left_on_each_nm2": {"CF*": 1.0, "O*": 0.47}}}, "rev-vdW-DF2, if every adsorbate crowds every other": {"50 to 75 °C": "no growth of Rh, with solid C favoured", "100 °C": "self-limited growth, with solid C favoured", "125 to 150 °C": "self-limited growth", "175 °C": "no growth of Rh", "200 to 650 °C": "self-limited growth"}}, "one_simulated_cycle": {"about": "Cycle 3 of rev-vdW-DF2's simulation at 250 °C, on each nm². Only the largest amounts are given.", "doses": [{"dose": "Rh(hfac)(CO)2", "gases_given_off_less_taken_up": {"CO(g)": 7.6, "Rh(hfac)(CO)2(g)": -3.8, "CF3CHO(g)": 3.5, "H2(g)": 0.12, "HF(g)": 0.016}, "left_after_its_purge": {"CC(CF3)O*": 3.6, "CF3CO*": 0.32, "CF*": 0.24}}, {"dose": "O2", "gases_given_off_less_taken_up": {"O2(g)": -14, "CO2(g)": 8.7, "CF2O(g)": 3.0}, "left_after_its_purge": {"O*": 12, "F*": 6.0}}, {"dose": "H2", "gases_given_off_less_taken_up": {"H2(g)": -15, "H2O(g)": 12, "HF(g)": 6.0}, "left_after_its_purge": {}}]}, "simulated_window_up_to_400_°C": {"rev-vdW-DF2": "75 to 400 °C", "r²SCAN+rVV10": "100 to 400 °C", "optB88-vdW": "125 to 400 °C", "RPBE": "200 to 350 °C", "agreement": "All have one, and share 200 to 350 °C.", "rev-vdW-DF2, if every adsorbate crowds every other": "125 to 150 and 200 to 400 °C", "rev-vdW-DF2, if the steps whose tops weren't found have no barrier": "100 to 400 °C", "what the precursor's own deposition leaves of each window if its carbon can also become graphite with no barrier": {"rev-vdW-DF2": "75 to 400 °C", "r²SCAN+rVV10": "100 to 400 °C", "optB88-vdW": "125 to 400 °C", "RPBE": "200 to 350 °C"}, "caveat": "Within rev-vdW-DF2's window, a long dose of the precursor by itself favours solid RhF3. It might go on decomposing on that solid, which the model can't show, so a real window may end far lower.", "solids_within_a_cycle": "At 250 °C rev-vdW-DF2 favours solid C after Rh(hfac)(CO)2, by 0.76 eV an atom; and RhO2 after O2, by 0.37 eV an atom. The model keeps such atoms on top, for another dose to remove, so a real film may be less pure, or that solid.", "self-limited growth, without the window's other conditions": {"rev-vdW-DF2": "50 to 400 °C", "r²SCAN+rVV10": "100 to 400 °C", "optB88-vdW": "125 to 400 °C", "RPBE": "200 to 350 °C"}}}